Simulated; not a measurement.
{"series": "A free film of Hf0.5Zr0.5O2 with faces that come from the fluorite cube's {110}, 8 layers of cations thick, at its crystal's own lattice, with 3 × (HF taken up) on each face of the cell", "what_changes": "the phase and its face", "about": "These values are gathered from the members' own records, and the series may have further members that aren't given here. A pair of members is compared in the methods that have both. The methods disagree on it if two put it in opposite orders, each by more than any stated margin, and it's otherwise too close to tell if one is within that margin. Signs are counted likewise. A percentage is null where the mean size is within the margin. Agreement between methods doesn't show that they're right.", "quantities": [{"quantity": "the mean surface energy of its two faces, against free HF at 0 K, in J/m²", "methods_and_checks": ["Single points, in VASP unless another code is named, on r²SCAN+rVV10 structures that the learned potential PET-MAD searched, at 0 K with static nuclei. One-shot HSE06 is HSE06's energy and levels on r²SCAN+rVV10's orbitals, without self-consistency. It hasn't been checked against measurements. A search with twice the effort, from another seed, found a lower form, by over 0.02 J/m², in 3 of 34 films with an ending or moved ions that keep their phase. The largest gain was 0.09 J/m², or 8% of their mean surface energy. The records give the forms so found, but a film with no such start may have missed as much."], "members": [{"member": "monoclinic (P2₁/c), (-101)", "note": "The bare film that its change counts from lies on another cut of the crystal, so that change includes rearranging the film from one cut to the other.", "r²SCAN+rVV10": -0.971, "r²SCAN": -1.057, "PBEsol": -0.971, "LDA": -1.21, "one-shot HSE06": -0.926}, {"member": "monoclinic (P2₁/c), (011)", "r²SCAN+rVV10": -0.86, "r²SCAN": -0.961, "PBEsol": -0.864, "LDA": -1.049, "one-shot HSE06": -0.865}, {"member": "monoclinic (P2₁/c), (110)", "r²SCAN+rVV10": -0.879, "r²SCAN": -0.973, "PBEsol": -0.899, "LDA": -1.106, "one-shot HSE06": -0.863}, {"member": "polar orthorhombic (Pca2₁), (011)", "note": "Its faces have over 11 μC/cm² of uncancelled charge. The bare film that its change counts from is only metastable, 0.35 J/m² over one that has left the phase, in r²SCAN+rVV10."}, {"member": "polar orthorhombic (Pca2₁), (101)", "note": "A film that we count as having left this phase is 0.34 J/m² lower in r²SCAN+rVV10. Its faces have over 11 μC/cm² of uncancelled charge. Any faces with which it leaves its phase are passed over, so its faces needn't be those that it has at other thicknesses. It lies on another cut of the crystal than the one that breaks the fewest bonds, on which it ended higher or left its phase. Its cut leaves part of a rumpled layer on each face, so each of its layers here joins parts of two. Like films may lie on either cut, and a difference between them can be mainly due to that. The bare film that its change counts from lies on another cut of the crystal, so that change includes rearranging the film from one cut to the other. The bare film that its change counts from is only metastable, 0.21 J/m² over one that has left the phase, in r²SCAN+rVV10."}, {"member": "polar orthorhombic (Pca2₁), (110)", "r²SCAN+rVV10": -0.967, "r²SCAN": -1.071, "PBEsol": -0.984, "LDA": -1.2, "one-shot HSE06": -0.965}, {"member": "tetragonal (P4₂/nmc), (100)", "note": "A film that we count as having left this phase is 0.11 J/m² lower in r²SCAN+rVV10. Any faces with which it leaves its phase are passed over, so its faces needn't be those that it has at other thicknesses. It was cut through a plane of cations, which left at least one face grooved or stepped, with its outer plane only partly filled. Its layers here are equal groups of cations in order of their heights as cut, and one may span two planes. It lies on another cut of the crystal than the one that breaks the fewest bonds, on which it ended higher or left its phase. Like films may lie on either cut, and a difference between them can be mainly due to that. The bare film that its change counts from lies on another cut of the crystal, so that change includes rearranging the film from one cut to the other. The bare film that its change counts from is only metastable, 0.30 J/m² over one that has left the phase, in r²SCAN+rVV10.", "r²SCAN+rVV10": -0.85, "r²SCAN": -0.964, "PBEsol": -0.837, "LDA": -1.021, "one-shot HSE06": -0.855}, {"member": "tetragonal (P4₂/nmc), (112)", "note": "A film that we count as having left this phase is 0.21 J/m² lower in r²SCAN+rVV10. Any faces with which it leaves its phase are passed over, so its faces needn't be those that it has at other thicknesses.", "r²SCAN+rVV10": -0.95, "r²SCAN": -1.055, "PBEsol": -0.947, "LDA": -1.138, "one-shot HSE06": -0.92}], "agreement": {"margin": 0.02, "all methods": {"on_each_member's_sign": {"agree": 6, "disagree": 0}, "on_each_pair's_order": {"agree": 9, "disagree": 0, "too_close_to_tell": 6}}, "r²SCAN against r²SCAN+rVV10": {"on_each_member's_sign": {"agree": 6, "disagree": 0}, "on_each_pair's_order": {"agree": 9, "disagree": 0, "too_close_to_tell": 6}, "mean_difference": -0.101, "mean_absolute_difference_as_percent_of_the_mean_size": 11.0, "mean_absolute_difference_in_changes_between_members_as_percent_of_their_mean_size": 17.7}, "PBEsol against r²SCAN+rVV10": {"on_each_member's_sign": {"agree": 6, "disagree": 0}, "on_each_pair's_order": {"agree": 11, "disagree": 0, "too_close_to_tell": 4}, "mean_difference": -0.00417, "mean_absolute_difference_as_percent_of_the_mean_size": 1.0, "mean_absolute_difference_in_changes_between_members_as_percent_of_their_mean_size": 23.0}, "LDA against r²SCAN+rVV10": {"on_each_member's_sign": {"agree": 6, "disagree": 0}, "on_each_pair's_order": {"agree": 11, "disagree": 0, "too_close_to_tell": 4}, "mean_difference": -0.208, "mean_absolute_difference_as_percent_of_the_mean_size": 22.8, "mean_absolute_difference_in_changes_between_members_as_percent_of_their_mean_size": 51.5}, "one-shot HSE06 against r²SCAN+rVV10": {"on_each_member's_sign": {"agree": 6, "disagree": 0}, "on_each_pair's_order": {"agree": 9, "disagree": 0, "too_close_to_tell": 6}, "mean_difference": 0.0138, "mean_absolute_difference_as_percent_of_the_mean_size": 1.9, "mean_absolute_difference_in_changes_between_members_as_percent_of_their_mean_size": 37.0}}}, {"quantity": "the film's energy over the compound's usual crystal, against free HF at 0 K, in meV per cation", "methods_and_checks": ["Single points, in VASP unless another code is named, on r²SCAN+rVV10 structures that the learned potential PET-MAD searched, at 0 K with static nuclei. One-shot HSE06 is HSE06's energy and levels on r²SCAN+rVV10's orbitals, without self-consistency. It hasn't been checked against measurements. A search with twice the effort, from another seed, found a lower form, by over 0.02 J/m², in 3 of 34 films with an ending or moved ions that keep their phase. The largest gain was 0.09 J/m², or 8% of their mean surface energy. The records give the forms so found, but a film with no such start may have missed as much."], "members": [{"member": "monoclinic (P2₁/c), (-101)", "note": "The bare film that its change counts from lies on another cut of the crystal, so that change includes rearranging the film from one cut to the other.", "r²SCAN+rVV10": -265.4, "r²SCAN": -289.0, "PBEsol": -265.4, "LDA": -330.7, "one-shot HSE06": -253.0}, {"member": "monoclinic (P2₁/c), (011)", "r²SCAN+rVV10": -252.4, "r²SCAN": -282.0, "PBEsol": -253.5, "LDA": -307.7, "one-shot HSE06": -253.7}, {"member": "monoclinic (P2₁/c), (110)", "r²SCAN+rVV10": -261.6, "r²SCAN": -289.5, "PBEsol": -267.9, "LDA": -329.5, "one-shot HSE06": -257.1}, {"member": "polar orthorhombic (Pca2₁), (011)", "note": "Its faces have over 11 μC/cm² of uncancelled charge. The bare film that its change counts from is only metastable, 0.35 J/m² over one that has left the phase, in r²SCAN+rVV10.", "r²SCAN+rVV10": -159.5, "r²SCAN": -177.3, "PBEsol": -156.4, "LDA": -228.5, "one-shot HSE06": -142.5}, {"member": "polar orthorhombic (Pca2₁), (101)", "note": "A film that we count as having left this phase is 0.34 J/m² lower in r²SCAN+rVV10. Its faces have over 11 μC/cm² of uncancelled charge. Any faces with which it leaves its phase are passed over, so its faces needn't be those that it has at other thicknesses. It lies on another cut of the crystal than the one that breaks the fewest bonds, on which it ended higher or left its phase. Its cut leaves part of a rumpled layer on each face, so each of its layers here joins parts of two. Like films may lie on either cut, and a difference between them can be mainly due to that. The bare film that its change counts from lies on another cut of the crystal, so that change includes rearranging the film from one cut to the other. The bare film that its change counts from is only metastable, 0.21 J/m² over one that has left the phase, in r²SCAN+rVV10.", "r²SCAN+rVV10": -138.9, "r²SCAN": -157.3, "PBEsol": -118.0, "LDA": -186.7, "one-shot HSE06": -116.9}, {"member": "polar orthorhombic (Pca2₁), (110)", "r²SCAN+rVV10": -238.3, "r²SCAN": -252.2, "PBEsol": -226.7, "LDA": -300.7, "one-shot HSE06": -210.3}, {"member": "tetragonal (P4₂/nmc), (100)", "note": "A film that we count as having left this phase is 0.11 J/m² lower in r²SCAN+rVV10. Any faces with which it leaves its phase are passed over, so its faces needn't be those that it has at other thicknesses. It was cut through a plane of cations, which left at least one face grooved or stepped, with its outer plane only partly filled. Its layers here are equal groups of cations in order of their heights as cut, and one may span two planes. It lies on another cut of the crystal than the one that breaks the fewest bonds, on which it ended higher or left its phase. Like films may lie on either cut, and a difference between them can be mainly due to that. The bare film that its change counts from lies on another cut of the crystal, so that change includes rearranging the film from one cut to the other. The bare film that its change counts from is only metastable, 0.30 J/m² over one that has left the phase, in r²SCAN+rVV10.", "r²SCAN+rVV10": -151.3, "r²SCAN": -165.3, "PBEsol": -135.4, "LDA": -211.1, "one-shot HSE06": -121.8}, {"member": "tetragonal (P4₂/nmc), (112)", "note": "A film that we count as having left this phase is 0.21 J/m² lower in r²SCAN+rVV10. Any faces with which it leaves its phase are passed over, so its faces needn't be those that it has at other thicknesses.", "r²SCAN+rVV10": -176.9, "r²SCAN": -187.9, "PBEsol": -164.2, "LDA": -240.9, "one-shot HSE06": -137.4}], "agreement": {"margin": 3.0, "all methods": {"on_each_member's_sign": {"agree": 8, "disagree": 0}, "on_each_pair's_order": {"agree": 25, "disagree": 2, "too_close_to_tell": 1}}, "r²SCAN against r²SCAN+rVV10": {"on_each_member's_sign": {"agree": 8, "disagree": 0}, "on_each_pair's_order": {"agree": 27, "disagree": 0, "too_close_to_tell": 1}, "mean_difference": -19.5, "mean_absolute_difference_as_percent_of_the_mean_size": 9.5, "mean_absolute_difference_in_changes_between_members_as_percent_of_their_mean_size": 12.9}, "PBEsol against r²SCAN+rVV10": {"on_each_member's_sign": {"agree": 8, "disagree": 0}, "on_each_pair's_order": {"agree": 27, "disagree": 0, "too_close_to_tell": 1}, "mean_difference": 7.1, "mean_absolute_difference_as_percent_of_the_mean_size": 4.4, "mean_absolute_difference_in_changes_between_members_as_percent_of_their_mean_size": 18.1}, "LDA against r²SCAN+rVV10": {"on_each_member's_sign": {"agree": 8, "disagree": 0}, "on_each_pair's_order": {"agree": 27, "disagree": 0, "too_close_to_tell": 1}, "mean_difference": -61.4, "mean_absolute_difference_as_percent_of_the_mean_size": 29.9, "mean_absolute_difference_in_changes_between_members_as_percent_of_their_mean_size": 12.9}, "one-shot HSE06 against r²SCAN+rVV10": {"on_each_member's_sign": {"agree": 8, "disagree": 0}, "on_each_pair's_order": {"agree": 25, "disagree": 2, "too_close_to_tell": 1}, "mean_difference": 19.0, "mean_absolute_difference_as_percent_of_the_mean_size": 9.4, "mean_absolute_difference_in_changes_between_members_as_percent_of_their_mean_size": 26.0}}}, {"quantity": "the film's gap, in eV", "methods_and_checks": ["Single points, in VASP unless another code is named, on r²SCAN+rVV10 structures that the learned potential PET-MAD searched, at 0 K with static nuclei. One-shot HSE06 is HSE06's energy and levels on r²SCAN+rVV10's orbitals, without self-consistency. The crystals' ionisation energies in HSE06, one-shot or self-consistent, against 9 from photoemission on oxides and GaN: 7% off on average (our mark is 10%), and 3 are too large in size; the changes between them are 71% off (mark 50%), and 24 of 27 go the right way. This missed our marks. A search with twice the effort, from another seed, found a lower form, by over 0.02 J/m², in 3 of 34 films with an ending or moved ions that keep their phase. The largest gain was 0.09 J/m², or 8% of their mean surface energy. The records give the forms so found, but a film with no such start may have missed as much. With hydrogen on the faces, the levels depend on which of several nearly tied arrangements is lowest. In 33 of our first 94 watered films with several forms, those within 0.1 eV of each other differed by over 0.5 eV in the vacuum's step, and by up to 1.9 eV, or 30% of an ionisation energy. One-shot gaps are wider than self-consistent ones by 10% in TiO2, 32% in CeO2, and within 5% of them in our other compounds that had both."], "members": [{"member": "monoclinic (P2₁/c), (-101)", "note": "The bare film that its change counts from lies on another cut of the crystal, so that change includes rearranging the film from one cut to the other.", "r²SCAN+rVV10": 4.36, "one-shot HSE06": 5.55}, {"member": "monoclinic (P2₁/c), (011)", "r²SCAN+rVV10": 4.48, "one-shot HSE06": 5.68}, {"member": "monoclinic (P2₁/c), (110)", "r²SCAN+rVV10": 4.5, "one-shot HSE06": 5.69}, {"member": "polar orthorhombic (Pca2₁), (011)", "note": "Its faces have over 11 μC/cm² of uncancelled charge. The bare film that its change counts from is only metastable, 0.35 J/m² over one that has left the phase, in r²SCAN+rVV10.", "r²SCAN+rVV10": 3.35, "one-shot HSE06": 4.62}, {"member": "polar orthorhombic (Pca2₁), (101)", "note": "A film that we count as having left this phase is 0.34 J/m² lower in r²SCAN+rVV10. Its faces have over 11 μC/cm² of uncancelled charge. Any faces with which it leaves its phase are passed over, so its faces needn't be those that it has at other thicknesses. It lies on another cut of the crystal than the one that breaks the fewest bonds, on which it ended higher or left its phase. Its cut leaves part of a rumpled layer on each face, so each of its layers here joins parts of two. Like films may lie on either cut, and a difference between them can be mainly due to that. The bare film that its change counts from lies on another cut of the crystal, so that change includes rearranging the film from one cut to the other. The bare film that its change counts from is only metastable, 0.21 J/m² over one that has left the phase, in r²SCAN+rVV10.", "r²SCAN+rVV10": 3.22, "one-shot HSE06": 4.49}, {"member": "polar orthorhombic (Pca2₁), (110)", "r²SCAN+rVV10": 4.71, "one-shot HSE06": 5.94}, {"member": "tetragonal (P4₂/nmc), (100)", "note": "A film that we count as having left this phase is 0.11 J/m² lower in r²SCAN+rVV10. Any faces with which it leaves its phase are passed over, so its faces needn't be those that it has at other thicknesses. It was cut through a plane of cations, which left at least one face grooved or stepped, with its outer plane only partly filled. Its layers here are equal groups of cations in order of their heights as cut, and one may span two planes. It lies on another cut of the crystal than the one that breaks the fewest bonds, on which it ended higher or left its phase. Like films may lie on either cut, and a difference between them can be mainly due to that. The bare film that its change counts from lies on another cut of the crystal, so that change includes rearranging the film from one cut to the other. The bare film that its change counts from is only metastable, 0.30 J/m² over one that has left the phase, in r²SCAN+rVV10.", "r²SCAN+rVV10": 4.84, "one-shot HSE06": 6.1}, {"member": "tetragonal (P4₂/nmc), (112)", "note": "A film that we count as having left this phase is 0.21 J/m² lower in r²SCAN+rVV10. Any faces with which it leaves its phase are passed over, so its faces needn't be those that it has at other thicknesses.", "r²SCAN+rVV10": 4.85, "one-shot HSE06": 6.11}], "agreement": {"margin": 0.05, "one-shot HSE06 against r²SCAN+rVV10": {"on_each_member's_sign": {"agree": 8, "disagree": 0}, "on_each_pair's_order": {"agree": 26, "disagree": 0, "too_close_to_tell": 2}, "mean_difference": 1.23, "mean_absolute_difference_as_percent_of_the_mean_size": 28.8, "mean_absolute_difference_in_changes_between_members_as_percent_of_their_mean_size": 5.9}}}, {"quantity": "the crystal's ionisation energy through the film's faces, as their mean, in eV", "methods_and_checks": ["Single points, in VASP unless another code is named, on r²SCAN+rVV10 structures that the learned potential PET-MAD searched, at 0 K with static nuclei. One-shot HSE06 is HSE06's energy and levels on r²SCAN+rVV10's orbitals, without self-consistency. The crystals' ionisation energies in HSE06, one-shot or self-consistent, against 9 from photoemission on oxides and GaN: 7% off on average (our mark is 10%), and 3 are too large in size; the changes between them are 71% off (mark 50%), and 24 of 27 go the right way. This missed our marks. A search with twice the effort, from another seed, found a lower form, by over 0.02 J/m², in 3 of 34 films with an ending or moved ions that keep their phase. The largest gain was 0.09 J/m², or 8% of their mean surface energy. The records give the forms so found, but a film with no such start may have missed as much. With hydrogen on the faces, the levels depend on which of several nearly tied arrangements is lowest. In 33 of our first 94 watered films with several forms, those within 0.1 eV of each other differed by over 0.5 eV in the vacuum's step, and by up to 1.9 eV, or 30% of an ionisation energy. One-shot gaps are wider than self-consistent ones by 10% in TiO2, 32% in CeO2, and within 5% of them in our other compounds that had both."], "members": [{"member": "monoclinic (P2₁/c), (-101)", "note": "The bare film that its change counts from lies on another cut of the crystal, so that change includes rearranging the film from one cut to the other.", "r²SCAN+rVV10": 8.04, "one-shot HSE06": 8.78}, {"member": "monoclinic (P2₁/c), (011)", "r²SCAN+rVV10": 7.84, "one-shot HSE06": 8.57}, {"member": "monoclinic (P2₁/c), (110)", "r²SCAN+rVV10": 8.02, "one-shot HSE06": 8.75}, {"member": "polar orthorhombic (Pca2₁), (011)", "note": "Its faces have over 11 μC/cm² of uncancelled charge. The bare film that its change counts from is only metastable, 0.35 J/m² over one that has left the phase, in r²SCAN+rVV10."}, {"member": "polar orthorhombic (Pca2₁), (101)", "note": "A film that we count as having left this phase is 0.34 J/m² lower in r²SCAN+rVV10. Its faces have over 11 μC/cm² of uncancelled charge. Any faces with which it leaves its phase are passed over, so its faces needn't be those that it has at other thicknesses. It lies on another cut of the crystal than the one that breaks the fewest bonds, on which it ended higher or left its phase. Its cut leaves part of a rumpled layer on each face, so each of its layers here joins parts of two. Like films may lie on either cut, and a difference between them can be mainly due to that. The bare film that its change counts from lies on another cut of the crystal, so that change includes rearranging the film from one cut to the other. The bare film that its change counts from is only metastable, 0.21 J/m² over one that has left the phase, in r²SCAN+rVV10."}, {"member": "polar orthorhombic (Pca2₁), (110)", "r²SCAN+rVV10": 7.91, "one-shot HSE06": 8.66}, {"member": "tetragonal (P4₂/nmc), (100)", "note": "A film that we count as having left this phase is 0.11 J/m² lower in r²SCAN+rVV10. Any faces with which it leaves its phase are passed over, so its faces needn't be those that it has at other thicknesses. It was cut through a plane of cations, which left at least one face grooved or stepped, with its outer plane only partly filled. Its layers here are equal groups of cations in order of their heights as cut, and one may span two planes. It lies on another cut of the crystal than the one that breaks the fewest bonds, on which it ended higher or left its phase. Like films may lie on either cut, and a difference between them can be mainly due to that. The bare film that its change counts from lies on another cut of the crystal, so that change includes rearranging the film from one cut to the other. The bare film that its change counts from is only metastable, 0.30 J/m² over one that has left the phase, in r²SCAN+rVV10.", "r²SCAN+rVV10": 7.73, "one-shot HSE06": 8.43}, {"member": "tetragonal (P4₂/nmc), (112)", "note": "A film that we count as having left this phase is 0.21 J/m² lower in r²SCAN+rVV10. Any faces with which it leaves its phase are passed over, so its faces needn't be those that it has at other thicknesses.", "r²SCAN+rVV10": 7.21, "one-shot HSE06": 7.92}], "agreement": {"margin": 0.05, "one-shot HSE06 against r²SCAN+rVV10": {"on_each_member's_sign": {"agree": 6, "disagree": 0}, "on_each_pair's_order": {"agree": 14, "disagree": 0, "too_close_to_tell": 1}, "mean_difference": 0.727, "mean_absolute_difference_as_percent_of_the_mean_size": 9.3, "mean_absolute_difference_in_changes_between_members_as_percent_of_their_mean_size": 6.7}}}, {"quantity": "the energy of the change from the bare film, against free HF at 0 K, in eV for each (HF taken up)", "methods_and_checks": ["Single points, in VASP unless another code is named, on r²SCAN+rVV10 structures that the learned potential PET-MAD searched, at 0 K with static nuclei. One-shot HSE06 is HSE06's energy and levels on r²SCAN+rVV10's orbitals, without self-consistency. It hasn't been checked against measurements. A search with twice the effort, from another seed, found a lower form, by over 0.02 J/m², in 3 of 34 films with an ending or moved ions that keep their phase. The largest gain was 0.09 J/m², or 8% of their mean surface energy. The records give the forms so found, but a film with no such start may have missed as much."], "members": [{"member": "monoclinic (P2₁/c), (-101)", "note": "The bare film that its change counts from lies on another cut of the crystal, so that change includes rearranging the film from one cut to the other.", "r²SCAN+rVV10": -1.966, "r²SCAN": -1.884, "PBEsol": -1.73, "LDA": -2.032, "one-shot HSE06": -1.706}, {"member": "monoclinic (P2₁/c), (011)", "r²SCAN+rVV10": -2.15, "r²SCAN": -2.055, "PBEsol": -1.895, "LDA": -2.195, "one-shot HSE06": -1.886}, {"member": "monoclinic (P2₁/c), (110)", "r²SCAN+rVV10": -2.132, "r²SCAN": -2.025, "PBEsol": -1.867, "LDA": -2.182, "one-shot HSE06": -1.833}, {"member": "polar orthorhombic (Pca2₁), (011)", "note": "Its faces have over 11 μC/cm² of uncancelled charge. The bare film that its change counts from is only metastable, 0.35 J/m² over one that has left the phase, in r²SCAN+rVV10.", "r²SCAN+rVV10": -2.115, "r²SCAN": -2.005, "PBEsol": -1.853, "LDA": -2.189, "one-shot HSE06": -1.832}, {"member": "polar orthorhombic (Pca2₁), (101)", "note": "A film that we count as having left this phase is 0.34 J/m² lower in r²SCAN+rVV10. Its faces have over 11 μC/cm² of uncancelled charge. Any faces with which it leaves its phase are passed over, so its faces needn't be those that it has at other thicknesses. It lies on another cut of the crystal than the one that breaks the fewest bonds, on which it ended higher or left its phase. Its cut leaves part of a rumpled layer on each face, so each of its layers here joins parts of two. Like films may lie on either cut, and a difference between them can be mainly due to that. The bare film that its change counts from lies on another cut of the crystal, so that change includes rearranging the film from one cut to the other. The bare film that its change counts from is only metastable, 0.21 J/m² over one that has left the phase, in r²SCAN+rVV10.", "r²SCAN+rVV10": -2.164, "r²SCAN": -2.059, "PBEsol": -1.864, "LDA": -2.187, "one-shot HSE06": -1.869}, {"member": "polar orthorhombic (Pca2₁), (110)", "r²SCAN+rVV10": -2.244, "r²SCAN": -2.139, "PBEsol": -1.972, "LDA": -2.285, "one-shot HSE06": -1.958}, {"member": "tetragonal (P4₂/nmc), (100)", "note": "A film that we count as having left this phase is 0.11 J/m² lower in r²SCAN+rVV10. Any faces with which it leaves its phase are passed over, so its faces needn't be those that it has at other thicknesses. It was cut through a plane of cations, which left at least one face grooved or stepped, with its outer plane only partly filled. Its layers here are equal groups of cations in order of their heights as cut, and one may span two planes. It lies on another cut of the crystal than the one that breaks the fewest bonds, on which it ended higher or left its phase. Like films may lie on either cut, and a difference between them can be mainly due to that. The bare film that its change counts from lies on another cut of the crystal, so that change includes rearranging the film from one cut to the other. The bare film that its change counts from is only metastable, 0.30 J/m² over one that has left the phase, in r²SCAN+rVV10.", "r²SCAN+rVV10": -2.123, "r²SCAN": -2.014, "PBEsol": -1.841, "LDA": -2.202, "one-shot HSE06": -1.851}], "agreement": {"margin": 0.03, "all methods": {"on_each_member's_sign": {"agree": 7, "disagree": 0}, "on_each_pair's_order": {"agree": 11, "disagree": 0, "too_close_to_tell": 10}}, "r²SCAN against r²SCAN+rVV10": {"on_each_member's_sign": {"agree": 7, "disagree": 0}, "on_each_pair's_order": {"agree": 15, "disagree": 0, "too_close_to_tell": 6}, "mean_difference": 0.102, "mean_absolute_difference_as_percent_of_the_mean_size": 4.8, "mean_absolute_difference_in_changes_between_members_as_percent_of_their_mean_size": 11.9}, "PBEsol against r²SCAN+rVV10": {"on_each_member's_sign": {"agree": 7, "disagree": 0}, "on_each_pair's_order": {"agree": 12, "disagree": 0, "too_close_to_tell": 9}, "mean_difference": 0.267, "mean_absolute_difference_as_percent_of_the_mean_size": 12.6, "mean_absolute_difference_in_changes_between_members_as_percent_of_their_mean_size": 26.7}, "LDA against r²SCAN+rVV10": {"on_each_member's_sign": {"agree": 7, "disagree": 0}, "on_each_pair's_order": {"agree": 11, "disagree": 0, "too_close_to_tell": 10}, "mean_difference": -0.054, "mean_absolute_difference_as_percent_of_the_mean_size": 2.5, "mean_absolute_difference_in_changes_between_members_as_percent_of_their_mean_size": 26.6}, "one-shot HSE06 against r²SCAN+rVV10": {"on_each_member's_sign": {"agree": 7, "disagree": 0}, "on_each_pair's_order": {"agree": 14, "disagree": 0, "too_close_to_tell": 7}, "mean_difference": 0.28, "mean_absolute_difference_as_percent_of_the_mean_size": 13.2, "mean_absolute_difference_in_changes_between_members_as_percent_of_their_mean_size": 20.1}}}, {"quantity": "the mean surface stress, in N/m", "methods_and_checks": ["Single points, in VASP unless another code is named, on r²SCAN+rVV10 structures that the learned potential PET-MAD searched, at 0 K with static nuclei. One-shot HSE06 is HSE06's energy and levels on r²SCAN+rVV10's orbitals, without self-consistency. It hasn't been checked against measurements. A search with twice the effort, from another seed, found a lower form, by over 0.02 J/m², in 3 of 34 films with an ending or moved ions that keep their phase. The largest gain was 0.09 J/m², or 8% of their mean surface energy. The records give the forms so found, but a film with no such start may have missed as much."], "members": [{"member": "monoclinic (P2₁/c), (-101)", "note": "The bare film that its change counts from lies on another cut of the crystal, so that change includes rearranging the film from one cut to the other.", "r²SCAN+rVV10": 0.76}, {"member": "monoclinic (P2₁/c), (011)", "r²SCAN+rVV10": -0.09}, {"member": "monoclinic (P2₁/c), (110)", "r²SCAN+rVV10": 0.32}, {"member": "polar orthorhombic (Pca2₁), (011)", "note": "Its faces have over 11 μC/cm² of uncancelled charge. The bare film that its change counts from is only metastable, 0.35 J/m² over one that has left the phase, in r²SCAN+rVV10."}, {"member": "polar orthorhombic (Pca2₁), (101)", "note": "A film that we count as having left this phase is 0.34 J/m² lower in r²SCAN+rVV10. Its faces have over 11 μC/cm² of uncancelled charge. Any faces with which it leaves its phase are passed over, so its faces needn't be those that it has at other thicknesses. It lies on another cut of the crystal than the one that breaks the fewest bonds, on which it ended higher or left its phase. Its cut leaves part of a rumpled layer on each face, so each of its layers here joins parts of two. Like films may lie on either cut, and a difference between them can be mainly due to that. The bare film that its change counts from lies on another cut of the crystal, so that change includes rearranging the film from one cut to the other. The bare film that its change counts from is only metastable, 0.21 J/m² over one that has left the phase, in r²SCAN+rVV10."}, {"member": "polar orthorhombic (Pca2₁), (110)", "r²SCAN+rVV10": -0.31}, {"member": "tetragonal (P4₂/nmc), (100)", "note": "A film that we count as having left this phase is 0.11 J/m² lower in r²SCAN+rVV10. Any faces with which it leaves its phase are passed over, so its faces needn't be those that it has at other thicknesses. It was cut through a plane of cations, which left at least one face grooved or stepped, with its outer plane only partly filled. Its layers here are equal groups of cations in order of their heights as cut, and one may span two planes. It lies on another cut of the crystal than the one that breaks the fewest bonds, on which it ended higher or left its phase. Like films may lie on either cut, and a difference between them can be mainly due to that. The bare film that its change counts from lies on another cut of the crystal, so that change includes rearranging the film from one cut to the other. The bare film that its change counts from is only metastable, 0.30 J/m² over one that has left the phase, in r²SCAN+rVV10.", "r²SCAN+rVV10": 0.33}, {"member": "tetragonal (P4₂/nmc), (112)", "note": "A film that we count as having left this phase is 0.21 J/m² lower in r²SCAN+rVV10. Any faces with which it leaves its phase are passed over, so its faces needn't be those that it has at other thicknesses.", "r²SCAN+rVV10": 1.03}]}, {"quantity": "the vacuum's level beside the polarisation's negative face, over that beside its positive one, in eV", "methods_and_checks": ["Single points, in VASP unless another code is named, on r²SCAN+rVV10 structures that the learned potential PET-MAD searched, at 0 K with static nuclei. One-shot HSE06 is HSE06's energy and levels on r²SCAN+rVV10's orbitals, without self-consistency. It hasn't been checked against measurements. A search with twice the effort, from another seed, found a lower form, by over 0.02 J/m², in 3 of 34 films with an ending or moved ions that keep their phase. The largest gain was 0.09 J/m², or 8% of their mean surface energy. The records give the forms so found, but a film with no such start may have missed as much. With hydrogen on the faces, the levels depend on which of several nearly tied arrangements is lowest. In 33 of our first 94 watered films with several forms, those within 0.1 eV of each other differed by over 0.5 eV in the vacuum's step, and by up to 1.9 eV, or 30% of an ionisation energy."], "members": [{"member": "polar orthorhombic (Pca2₁), (011)", "note": "Its faces have over 11 μC/cm² of uncancelled charge. The bare film that its change counts from is only metastable, 0.35 J/m² over one that has left the phase, in r²SCAN+rVV10.", "r²SCAN+rVV10": 1.58, "r²SCAN": 1.58, "PBEsol": 1.37, "LDA": 1.35}, {"member": "polar orthorhombic (Pca2₁), (101)", "note": "A film that we count as having left this phase is 0.34 J/m² lower in r²SCAN+rVV10. Its faces have over 11 μC/cm² of uncancelled charge. Any faces with which it leaves its phase are passed over, so its faces needn't be those that it has at other thicknesses. It lies on another cut of the crystal than the one that breaks the fewest bonds, on which it ended higher or left its phase. Its cut leaves part of a rumpled layer on each face, so each of its layers here joins parts of two. Like films may lie on either cut, and a difference between them can be mainly due to that. The bare film that its change counts from lies on another cut of the crystal, so that change includes rearranging the film from one cut to the other. The bare film that its change counts from is only metastable, 0.21 J/m² over one that has left the phase, in r²SCAN+rVV10.", "r²SCAN+rVV10": 2.42, "r²SCAN": 2.42, "PBEsol": 2.21, "LDA": 2.21}], "agreement": {"margin": 0.05, "all methods": {"on_each_member's_sign": {"agree": 2, "disagree": 0}, "on_each_pair's_order": {"agree": 1, "disagree": 0}}, "r²SCAN against r²SCAN+rVV10": {"on_each_member's_sign": {"agree": 2, "disagree": 0}, "on_each_pair's_order": {"agree": 1, "disagree": 0}, "mean_difference": 0.0, "mean_absolute_difference_as_percent_of_the_mean_size": 0.0, "mean_absolute_difference_in_changes_between_members_as_percent_of_their_mean_size": 0.0}, "PBEsol against r²SCAN+rVV10": {"on_each_member's_sign": {"agree": 2, "disagree": 0}, "on_each_pair's_order": {"agree": 1, "disagree": 0}, "mean_difference": -0.21, "mean_absolute_difference_as_percent_of_the_mean_size": 10.5, "mean_absolute_difference_in_changes_between_members_as_percent_of_their_mean_size": 0.0}, "LDA against r²SCAN+rVV10": {"on_each_member's_sign": {"agree": 2, "disagree": 0}, "on_each_pair's_order": {"agree": 1, "disagree": 0}, "mean_difference": -0.22, "mean_absolute_difference_as_percent_of_the_mean_size": 11.0, "mean_absolute_difference_in_changes_between_members_as_percent_of_their_mean_size": 2.4}}}, {"quantity": "the polar shift in the film's middle, as a percentage of the crystal's", "methods_and_checks": ["Single points, in VASP unless another code is named, on r²SCAN+rVV10 structures that the learned potential PET-MAD searched, at 0 K with static nuclei. One-shot HSE06 is HSE06's energy and levels on r²SCAN+rVV10's orbitals, without self-consistency. It hasn't been checked against measurements. A search with twice the effort, from another seed, found a lower form, by over 0.02 J/m², in 3 of 34 films with an ending or moved ions that keep their phase. The largest gain was 0.09 J/m², or 8% of their mean surface energy. The records give the forms so found, but a film with no such start may have missed as much. With hydrogen on the faces, the levels depend on which of several nearly tied arrangements is lowest. In 33 of our first 94 watered films with several forms, those within 0.1 eV of each other differed by over 0.5 eV in the vacuum's step, and by up to 1.9 eV, or 30% of an ionisation energy."], "members": [{"member": "polar orthorhombic (Pca2₁), (011)", "note": "Its faces have over 11 μC/cm² of uncancelled charge. The bare film that its change counts from is only metastable, 0.35 J/m² over one that has left the phase, in r²SCAN+rVV10.", "r²SCAN+rVV10": 65.0}, {"member": "polar orthorhombic (Pca2₁), (101)", "note": "A film that we count as having left this phase is 0.34 J/m² lower in r²SCAN+rVV10. Its faces have over 11 μC/cm² of uncancelled charge. Any faces with which it leaves its phase are passed over, so its faces needn't be those that it has at other thicknesses. It lies on another cut of the crystal than the one that breaks the fewest bonds, on which it ended higher or left its phase. Its cut leaves part of a rumpled layer on each face, so each of its layers here joins parts of two. Like films may lie on either cut, and a difference between them can be mainly due to that. The bare film that its change counts from lies on another cut of the crystal, so that change includes rearranging the film from one cut to the other. The bare film that its change counts from is only metastable, 0.21 J/m² over one that has left the phase, in r²SCAN+rVV10.", "r²SCAN+rVV10": 62.0}, {"member": "polar orthorhombic (Pca2₁), (110)", "r²SCAN+rVV10": 95.0}]}]}